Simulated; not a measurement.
{"formula": "FeOF", "space_group": "Pmc2_1", "property": "band gap", "method": {"name": "HSE06, without phonons or spin–orbit coupling", "program": "dft", "known_error": "In our tests on 44 magnetic insulators of 3d metals, HSE06 missed the measured gap, mostly an edge of absorption, by 0.7 eV on average, and was usually too wide."}, "notes": ["The least direct gap is taken within one spin.", "HSE06's band edges were sought on its k-mesh, at points where the ground state's bands lie at or near their edges, and where its own levels pointed to a narrower gap. So a place that symmetry doesn't fix is usually taken from those bands, and is only rough.", "Excitations within a partly filled d shell can absorb light far below this gap.", "Coordinates of k are in the reciprocal axes of the conventional cell.", "The remaining notes are on the crystal's structure and ground state.", "r²SCAN+U can choose the wrong magnetic order, or give one to a crystal that really has none."], "structure": {"cell": {"a": 3.041, "b": 6.584, "c": 6.584}, "sites": [["Fe", "2a", 0, 0.2271, 0], ["Fe", "2b", 0.5, 0.2363, 0.4586], ["O", "2a", 0, 0.2605, 0.2834], ["O", "2b", 0.5, 0.0492, 0.9812], ["F", "2a", 0, 0.2625, 0.6806], ["F", "2b", 0.5, 0.4458, 0.9796]], "relaxed_in": "r²SCAN+U (U = 2.5 eV on Fe)", "starting_structure": "a calculated one from the Materials Project"}, "values": {"band_gap_eV": 3.76, "gap_type": "indirect", "valence_top_at": "near k = (0.18, 0.5, 0.01)", "conduction_bottom_at": "zone-boundary point k = (0, 0.5, 0)", "least_direct_gap_eV": 3.87, "least_direct_gap_at": "near k = (0.19, 0.5, 0.01)", "sizes_of_the_largest_moments_within_atomic_spheres_μB": {"Fe": 3.92, "O": 0.12}}, "measured": ["Measured on FeOF (tetragonal, P42/mnm): ordered moment 4.8 μB (for Fe, neutron diffraction).", "Measured on FeOF (P42/mnm): ordered moment 4.8 μB (for Fe, 4.2 K)."], "ground_state": {"method": "r²SCAN+U", "program": "dft", "energy_above_hull_meV_per_atom": 4, "band_gap_eV": 2.71, "magnetic_order": "ferrimagnetic"}, "notes_on_the_results": {"notes": ["Both edges belong to the spin of the negative moments.", "The remaining notes are on the crystal's structure and ground state.", "Its opposed Fe moments are equal, as in an antiferromagnet, and it counts as ferrimagnetic only because no symmetry relates their sites."]}, "run_times": {"this_property": ["HSE06 single point with band energies (12 atoms, 72 k-points, bands at 10 k-points, spin-polarised): 42 s on 16 vCPUs (AMD EPYC)."]}}